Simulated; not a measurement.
{"reaction": "BiH2(NCO) → BiH + HNCO", "what": "Reductive elimination of H–NCO from dihydrido(isocyanato)bismuth, in the gas", "ligands": {"NCO": "isocyanato"}, "about": "Each species is calculated as one uncharged molecule in vacuum, in its lowest form found, whatever its form in a real solid, liquid or vapour. Molecules are chosen to fill series, and some have never been made.", "series": ["Reductive elimination of H–NCO from MH2(NCO), in the gas", "Reductive elimination of H–X from BiH2X, in the gas"], "method": {"program": "The DFT code, in Gaussian basis sets, with all electrons and scalar relativity (X2C).", "structures": "Shapes, conformers and spins were searched with the learned potential OrbMol-v2. The lowest few of each spin were then relaxed in PBE0-D3(BJ), which also gave the harmonic vibrations. That used x2c-TZVPPall on C and H, and the energies' basis on other atoms.", "energies": "Single points on those structures, each with a search for lower electronic states, in x2c-TZVPPall (quadruple zeta from K on) with added diffuse functions, and with no counterpoise correction. Open shells are unrestricted, and so is a singlet where that lowers it. Each species has the spin that is lowest in ωB97M-V, which is the main method. ωB97M(2) is a double hybrid.", "CCSD(T)": "On restricted Hartree–Fock orbitals, in x2c-TZVPPall, plus MP2's change on going to x2c-QZVPPall with added diffuse functions. Hf to Hg instead have cc-pwCVTZ-PP and cc-pwCVQZ-PP, with core potentials. The valence is correlated, with any shells just under it, and the rest is frozen. It isn't extrapolated to a complete basis.", "thermal_terms": "An ideal gas at 1 bar, of rigid rotors with PBE0-D3(BJ)'s unscaled harmonic vibrations. The entropy of modes under about 100 cm⁻¹ is damped by Grimme's formula. Only one conformer counts, so entropies and free energies of floppy molecules are rough. All the methods share these terms, and the spin–orbit shift.", "charges_and_bond_orders": "Intrinsic charges and spin populations come from the DFT code's own form of intrinsic atomic orbitals, and bond orders are Wiberg–Mayer indices in similar orbitals.", "spin_orbit_coupling": "Its shift is that of self-consistent two-component PBE0, in a triple-zeta basis with spin–orbit core potentials on heavy atoms. A light degenerate radical has its first-order lowering instead, and a free F, Cl or Br atom has its hydride's shift plus that lowering (an atom's from the DFT code's built-in PBE atom)."}, "check_against_measurements": "This reaction counts as unchecked, as the check had too few cases like it. On 16 measured enthalpies of reductive elimination (of H2, CH4, SiH4 or a halogen, mostly from groups 13 and 14), ωB97M-V is off by a mean of 11 kJ/mol (3.7%), and passes the marks that were set beforehand.", "check_of_the_search": "Of 139 random reactions that were searched again, with 2.5 times the effort and other random starts, 0 of 263 species and 2 of 32 saddles came out over 4 kJ/mol lower. The largest fall in a barrier was 41 kJ/mol (13%). The reaction enthalpies moved by a mean of 0.1 kJ/mol (0.04%). That leaves out 1 whose repeat hadn't ended.", "doubts": ["BiH has a degenerate ground state, whose spin–orbit lowering (about 30 kJ/mol to first order) is treated only roughly, and may be missed in part or wholly. Every method shares that error."], "products_less_reactants": {"enthalpy_at_298_K_kJ_per_mol": {"ωB97M-V": 18.9, "PBE0-D3(BJ)": 22.1, "r²SCAN-D4": 18.7, "ωB97M(2)": 23.6, "CCSD(T)": 19.6}, "agreement": "The 5 values agree on its sign. They span 5 kJ/mol, or 26% of ωB97M-V's.", "its_parts_kJ_per_mol": {"ωB97M-V electronic energy": 60.8, "spin–orbit shift": -45.1, "PBE0-D3(BJ) zero-point energy": 0.4, "heating to 298 K": 2.9}, "PBE0-D3(BJ)_entropy_at_298_K_J_per_mol_K": 123, "ωB97M-V_Gibbs_energy_at_1_bar_kJ_per_mol": {"298 K": -18, "500 K": -44, "700 K": -70}, "D3(BJ)_dispersion's_part_of_PBE0's_value_kJ_per_mol": 6.3}, "barrier": {"path": "One step, in the reactant's spin, in which a hydrogen moves from the centre to the ligand, which leaves. No other mechanism was searched, and one may be faster. No saddle in the product's spin was searched, nor the crossing to it, so the real rate may be higher or lower by powers of ten.", "search": "It's the lowest found in 16 tries with the learned potential OrbMol-v2, refined in PBE0-D3(BJ). It was followed downhill to both sides in PBE0-D3(BJ) too.", "check_against_measurements": "This reaction counts as unchecked, as the check had too few cases like it. A check on 9 measured activation energies (of β-hydride elimination from alkyls of B, Al and Ga, and of the decay of SiH4, Si2H6 and GeH4) missed its marks, as only 5 gave a saddle in PBE0. With ωB97M-V added for such saddles, 9 of the same cases give one, and ωB97M-V is off by a mean of 10 kJ/mol (6.3%), and most on Si2H6, whose saddle lies under its products. Its changes between like molecules are 83% off, and too few are clear for a verdict.", "notes": ["The saddle is a singlet, and leads to products of that spin or to their complex. Reaching the triplet product needs a change of spin, and a saddle in that spin may lie lower."], "from_the_separate_reactants_to_the_saddle_without_tunnelling": {"enthalpy_at_298_K_kJ_per_mol": {"ωB97M-V": 156.5, "PBE0-D3(BJ)": 145.2, "r²SCAN-D4": 141.8, "ωB97M(2)": 156.5, "CCSD(T)": 153.4}, "agreement": "The 5 values agree on its sign. They span 15 kJ/mol, or 9% of ωB97M-V's.", "its_parts_kJ_per_mol": {"ωB97M-V electronic energy": 183.5, "spin–orbit shift": -20.8, "PBE0-D3(BJ) zero-point energy": -5.4, "heating to 298 K": -0.8}, "PBE0-D3(BJ)_entropy_at_298_K_J_per_mol_K": -1, "ωB97M-V_Gibbs_energy_at_1_bar_kJ_per_mol": {"298 K": 157, "500 K": 156, "700 K": 156}, "D3(BJ)_dispersion's_part_of_PBE0's_value_kJ_per_mol": -0.3}, "saddle_in_PBE0-D3(BJ)": {"imaginary_wavenumber_cm⁻¹": 1330, "breaking": [{"bond": "Bi–H", "length_Å": 1.908, "order": 0.62}, {"bond": "Bi–N", "length_Å": 2.332, "order": 0.57}], "forming": [{"bond": "N–H", "length_Å": 1.385, "order": 0.33}], "moving_hydrogen's_intrinsic_charge_e": 0.18, "centre's_intrinsic_charge_e": 0.34, "atoms_Å": "Bi 0.000 0.000 0.000; H -0.066 -1.153 1.519; H 1.164 1.073 0.838; O -0.859 0.602 4.129; C -0.976 0.126 3.072; N -1.136 -0.413 1.994"}}, "rates": {"method": "Transition-state theory for this one path, with no tunnelling or recrossing. It's capped where the step or its reverse would outrun the collisions of hard spheres 5 Å across. No saddle in the product's spin was searched, nor the crossing to it, so the real rate may be higher or lower by powers of ten. It's the forward rate alone, in the high-pressure limit, so a small molecule at a reactor's pressure can be far slower, and a surface far faster. The rates aren't checked against measurements, and an error of 10 kJ/mol changes one 8-fold at 300 °C. The methods share their entropies, whose error can be tenfold too, and isn't in the spread.", "200 °C": {"log10_of_the_rate_per_s": {"ωB97M-V": -4.3, "PBE0-D3(BJ)": -3.0, "r²SCAN-D4": -2.6, "ωB97M(2)": -4.3, "CCSD(T)": -3.9}, "spread_across_methods_in_powers_of_ten": 1.6, "in_ωB97M-V": {"set_by": "the saddle", "ΔH_kJ_per_mol": 156, "log10_of_the_prefactor_of_exp(−ΔH/RT)_per_s": 12.9}}, "300 °C": {"log10_of_the_rate_per_s": {"ωB97M-V": -1.2, "PBE0-D3(BJ)": -0.1, "r²SCAN-D4": 0.2, "ωB97M(2)": -1.2, "CCSD(T)": -0.9}, "spread_across_methods_in_powers_of_ten": 1.3, "in_ωB97M-V": {"set_by": "the saddle", "ΔH_kJ_per_mol": 155, "log10_of_the_prefactor_of_exp(−ΔH/RT)_per_s": 13.0}}, "400 °C": {"log10_of_the_rate_per_s": {"ωB97M-V": 1.0, "PBE0-D3(BJ)": 1.9, "r²SCAN-D4": 2.2, "ωB97M(2)": 1.0, "CCSD(T)": 1.3}, "spread_across_methods_in_powers_of_ten": 1.1, "in_ωB97M-V": {"set_by": "the saddle", "ΔH_kJ_per_mol": 155, "log10_of_the_prefactor_of_exp(−ΔH/RT)_per_s": 13.0}}}, "species": [{"species": "BiH2(NCO)", "name": "dihydrido(isocyanato)bismuth", "formula": "CH2BiNO", "spin": "singlet", "starts_relaxed": {"by the learned potential": 24, "by DFT, until clearly higher": 5}, "in_PBE0-D3(BJ)": {"bonds_to_the_centre": [{"ligand": "H", "count": 2, "distances_Å": {"Bi–H": 1.788}, "bond_order": 0.97, "relaxed_force_constant_N_per_m": 193, "ligand's_intrinsic_charge_e": -0.1}, {"ligand": "NCO", "count": 1, "distances_Å": {"Bi–N": 2.141}, "bond_order": 0.71, "relaxed_force_constant_N_per_m": 210, "ligand's_intrinsic_charge_e": -0.5}], "angles_degrees": {"H–Bi–H": [90], "H–Bi–N": [92]}, "centre's_charge_e": {"intrinsic": 0.69, "Bader": 1.18}, "dipole_moment_D": 4.12, "highest_filled_level_eV": -7.81, "orbital_gap_eV": 6.07, "zero_point_energy_kJ_per_mol": 67.0, "entropy_at_298_K_J_per_mol_K": 329, "strongest_harmonic_infrared_bands_[cm⁻¹,km/mol]": [[407, 50], [606, 22], [776, 23], [1831, 465], [2318, 1592]], "atoms_Å": "Bi 0.000 0.000 0.000; H 0.474 -1.571 0.710; H 1.634 0.638 0.348; O -2.741 1.863 2.471; C -1.775 1.292 2.137; N -0.758 0.705 1.874"}}, {"species": "BiH", "name": "bismuth monohydride", "formula": "HBi", "spin": "triplet", "⟨S²⟩_in_ωB97M-V": 2.005, "spins_tried": ["singlet", "triplet"], "starts_relaxed": {"by the learned potential": 18, "by DFT, until clearly higher": 2}, "in_PBE0-D3(BJ)": {"bonds_to_the_centre": [{"ligand": "H", "count": 1, "distances_Å": {"Bi–H": 1.792}, "bond_order": 0.99, "relaxed_force_constant_N_per_m": 194, "ligand's_intrinsic_charge_e": -0.09}], "centre's_charge_e": {"intrinsic": 0.09, "Bader": 0.29}, "centre's_intrinsic_spin_population": 2.06, "dipole_moment_D": 0.66, "highest_filled_level_eV": -6.15, "orbital_gap_eV": 3.42, "zero_point_energy_kJ_per_mol": 10.8, "entropy_at_298_K_J_per_mol_K": 214, "strongest_harmonic_infrared_bands_[cm⁻¹,km/mol]": [[1811, 232]], "atoms_Å": "Bi 0.000 0.000 0.000; H -0.210 0.771 1.604"}}, {"species": "HNCO", "name": "isocyanic acid", "formula": "CHNO", "smiles": "N=C=O", "spin": "singlet"}], "run_times": ["search over shapes, conformers and spins, with the learned potential OrbMol-v2, 3 runs (2 to 6 atoms): 14 to 28 s each on 4 vCPUs (AMD EPYC).", "PBE0-D3(BJ) relaxations and vibrations, in the DFT code, 3 runs (2 to 6 atoms): 28 to 485 s each on 4 vCPUs (AMD EPYC).", "single points in four functionals, with PBE0's charges and bond orders, in the DFT code, 4 runs (2 to 6 atoms): 16 to 107 s each on 4 vCPUs (AMD EPYC).", "PBE0 single points without and with spin–orbit coupling, in the DFT code, 4 runs (2 to 6 atoms): 5 to 11 s each on 4 vCPUs (AMD EPYC).", "CCSD(T) in a triple-zeta basis, and MP2 in a quadruple-zeta one, in the DFT code, 2 runs (6 atoms): 24 to 31 s each on 8 vCPUs (AMD EPYC).", "CCSD(T) in a triple-zeta basis, and MP2 in a quadruple-zeta one, in the DFT code, 2 runs (2 to 4 atoms): 8 s each on 4 vCPUs (AMD EPYC).", "search for the saddle point, with the learned potential OrbMol-v2 (6 atoms): 69 s on 4 vCPUs (AMD EPYC).", "PBE0-D3(BJ) saddle search and vibrations, in the DFT code (6 atoms): 361 s on 4 vCPUs (AMD EPYC)."]}